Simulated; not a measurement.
{"material": "amorphous Ti₅₃Ta₃₆Al₁₁ oxide", "nominal_atomic_percent": {"Al": 3.52, "O": 68.0, "Ta": 11.52, "Ti": 16.96}, "how_its_cells_were_made": "The learned potential PET-MAD-S 1.6 cooled 6 melts of about 100 atoms (starting temperature 3700 to 4200 K) at 82 to 93 K/ps, with its pressure corrected to DFT's, to 45% of their starting temperature, and then to 300 K in a few ps. VASP, in r²SCAN+rVV10 without spin, then relaxed each glass's atoms and volume at 0 K. Springs kept the hot anions from pairing. So fast a quench leaves more disorder than a real glass has, and the composition may really crystallise or unmix.", "cells": 6, "density": {"method": "The volume that VASP's r²SCAN+rVV10 gave after the learned potential's quench.", "known_error": "It was 4% from the measured density (root mean square) in 45 oxide glasses and dense films.", "g_per_cm3": 5.37}, "thermal_conductivity": {"method": "Calculated by the harmonic theory of Allen and Feldman, in r²SCAN+rVV10 without spin, by our plane-wave PAW DFT code. That relaxed each cell's atoms again at its volume, to 0.003 eV/Å, and found its force constants by perturbation theory, at 500 eV and Γ. They were interpolated to 4×4×4 wavevectors, with the long-ranged forces of the Born charges. A mode's diffusivity sums its couplings to the others by the heat flux, and we gave that sum's delta function a Gaussian's standard deviation of 1.1 to 1.3 meV, which is four spacings of the lower half of the modes. The modes have Bose–Einstein statistics, and the structure is frozen at every temperature. Anharmonicity, the long free paths of sound waves, any electrons' heat and a film's interfaces are left out.", "known_error": "It usually reads low, and it failed its check on films. For about 55 bulk oxide glasses at room temperature, it gave a median 0.8 of the measured value, and 0.65 to 1.1 for eight in ten. About a quarter of those were measured as diffusivities, which we multiplied by our own heat capacities. For 19 oxide and nitride films the median was 0.8 too, but that range was 0.5 to 1.6, and it predicted the changes between one laboratory's films no better than assuming none. In–Zn and In–Ga–Zn oxides read 0.45 to 0.75, and no oxide of Hf or Zr could be checked. Other temperatures are nearly unchecked, and the cold values can be much lower still, as Si₃N₄'s was at 100 K.", "numerical_tests": "In tests on three to fourteen oxide cells each, other k-points, a higher cutoff or HSE06 moved the value at 300 K by under 2%. Twice the atoms moved Al₂O₃'s by 2%, and SiO₂'s by −1 ± 8%. VASP's force constants, with our own sum, agreed within 3% in two cells.", "cautions": ["Some of these results are doubtful; see the notes after them."], "at_300_k_w_per_m_k": 0.849, "its_standard_error_over_the_cells": 0.02, "by_cell_at_300_k_w_per_m_k": {"1": 0.788, "2": 0.895, "3": 0.915, "4": 0.8, "5": 0.802, "6": 0.893}, "thermal_diffusivity_at_300_k_mm2_per_s": 0.358, "by_temperature_w_per_m_k": {"100 K": 0.396, "150 K": 0.563, "200 K": 0.688, "250 K": 0.78, "300 K": 0.849, "400 K": 0.939, "500 K": 0.992, "600 K": 1.03}, "notes_on_the_results": {"cautions": ["In cell 1, some interpolated modes away from Γ are imaginary, and are left out."]}}, "minimum_thermal_conductivity": {"method": "Cahill and Pohl's formula, for comparison, with the speeds of sound from Voigt's averages of VASP's r²SCAN+rVV10 elastic constants. For those a learned potential proposed how the ions follow a strain.", "known_error": "For about 75 oxides and nitrides, the value at 300 K was a median 1.0 times the measured one, and 0.7 to 1.6 for eight in ten. Such cells' Young's moduli average about a fifth under the measured ones, so the speeds are probably a tenth low.", "longitudinal_and_transverse_speeds_km_per_s": [4.92, 2.64], "at_300_k_w_per_m_k": 0.94, "at_high_temperature_w_per_m_k": 1.0}, "thermodynamics": {"method": "Our harmonic sums over the same r²SCAN+rVV10 modes of our DFT code, at constant volume.", "known_error": "They weren't checked against measurements. They leave out anharmonicity, expansion, the glass transition and the configurational entropy.", "heat_capacity_j_per_g_k": {"100 K": 0.171, "150 K": 0.265, "200 K": 0.34, "250 K": 0.398, "300 K": 0.441, "400 K": 0.499, "500 K": 0.533, "600 K": 0.554}, "vibrational_entropy_at_300_k_j_per_k_and_mole_of_atoms": 18.2, "zero_point_energy_mev_per_atom": 75.3}, "vibrations": {"method": "Our sums over the same harmonic r²SCAN+rVV10 modes and Allen–Feldman diffusivities of our DFT code, with the cells pooled. A participation ratio is 1 where all atoms share a mode's energy equally.", "known_error": "They weren't checked against measurements. In four cells of various glasses, VASP's wavenumbers agreed within about 5 cm⁻¹ (root mean square). So small a cell describes the lowest band poorly, and overstates a localised mode's participation ratio.", "columns": ["per cent of the modes", "their mean diffusivity in mm²/s", "per cent of the conductivity at 300 K", "their mean participation ratio at Γ", "per cent of the infrared intensity at Γ, by the Born charges of every cell"], "by_wavenumber_per_cm": {"0 to 100": [7.6, 0.577, 16.8, 0.22, 0.5], "100 to 200": [15.9, 0.412, 24.3, 0.4, 3.6], "200 to 300": [17.0, 0.364, 21.3, 0.44, 10.3], "300 to 400": [14.0, 0.314, 13.7, 0.41, 14.5], "400 to 500": [12.7, 0.257, 8.8, 0.35, 16.5], "500 to 600": [10.6, 0.255, 6.1, 0.29, 20.2], "600 to 700": [8.4, 0.267, 4.1, 0.26, 18.5], "700 to 800": [5.0, 0.31, 2.3, 0.24, 7.3], "800 to 900": [4.7, 0.338, 1.8, 0.23, 4.7], "900 to 1000": [3.6, 0.246, 0.8, 0.14, 3.4], "1000 to 1100": [0.4, 0.112, 0.0, 0.03, 0.6]}}, "dielectric_response": {"method": "Perturbation theory in r²SCAN+rVV10 by our DFT code, on a shifted 2×2×2 mesh, with the ions' part from the harmonic modes at Γ. One soft mode can dominate that part in a cell, so these are medians over every cell.", "known_error": "These weren't themselves checked against measurements. In 356 oxide cells both constants were a median 2% above those of a method in VASP, whose static constant erred by about 25% against measured oxides. That one was 1.6 to 1.8 times too high for five of nine films with much La or Zr, and only 0.4 to 0.6 of the four highest measured constants, those of Nb₂O₅, SrTa₂O₆, LaLuO₃ and a bismuth borate.", "electronic_dielectric_constant": 4.57, "static_dielectric_constant": 20.4, "mean_born_charges_e": {"Al": 3.38, "O": -2.46, "Ta": 6.16, "Ti": 4.98}}, "run_times": ["r²SCAN+rVV10 relaxation, perturbation theory with a field and Allen–Feldman sums in our DFT code, 6 runs (97 to 103 atoms): 502 to 612 s each on 16 vCPUs (AMD EPYC)."]}